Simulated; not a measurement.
{"formula": "In2Ta3Cl9", "space_group": "C2/m", "property": "electronic permittivity and Born charges", "method": {"name": "HSE06 perturbation theory, with the ions held, on the structure from r²SCAN+rVV10", "program": "dft", "known_error": "In our tests of HSE06 on 19 crystals without moments, the electronic permittivity was typically 2% from the measured one, and at worst 35% too low."}, "notes": ["The indices and the reflectance, at normal incidence, hold well below the gap and above the vibrations, and the polarisability is by Clausius and Mossotti's relation. A single permittivity is a mean over directions, and the single index and the reflectance follow from the mean electronic permittivity. The principal indices are listed lowest first, and the birefringence is their spread.", "Tensors have x along a and y in the plane of a and b, and a Born tensor is that of the atom at its site's listed position, with a row for each direction of the field. An element's sites are numbered in the structure's order.", "The structure's stability wasn't tested in HSE06.", "The values leave out spin–orbit coupling.", "The remaining notes are on the crystal's structure and ground state.", "The gap of a halide in r²SCAN+rVV10 is typically 25 to 35% too narrow, by our tests.", "With spin–orbit coupling a gap in r²SCAN+rVV10 is usually too narrow, so it needn't be nearer the real one than the gap without."], "caution": "Some of these results are doubtful; see the notes after them.", "structure": {"cell": {"a": 11.067, "b": 14.834, "c": 9.483, "beta": 117.2}, "sites": [["In", "8j", 0.1007, 0.1477, 0.34], ["Ta", "4i", 0.3992, 0, 0.1345], ["Ta", "8j", 0.1274, 0.4035, 0.1417], ["Cl", "4g", 0, 0.2686, 0], ["Cl", "4i", 0.1908, 0, 0.6609], ["Cl", "4i", 0.2698, 0, 0.3022], ["Cl", "8j", 0.033, 0.3838, 0.3294], ["Cl", "8j", 0.2096, 0.2218, 0.6745], ["Cl", "8j", 0.2288, 0.1163, 0.9908]], "relaxed_in": "r²SCAN+rVV10", "starting_structure": "a calculated one from the Materials Project"}, "values": {"electronic_permittivity": 4.84, "refractive_index": 2.2, "principal_refractive_indices": [2.176, 2.208, 2.215], "birefringence": 0.039, "reflectance_below_the_gap": 0.141, "electronic_polarisability_Å3_per_formula_unit": 46.4, "electronic_permittivity_tensor": [[4.76, 0, 0.06], [0, 4.9, 0], [0.06, 0, 4.84]], "born_charges_e": [{"site": "In", "mean": 2.11, "tensor": [[2.14, -0.17, 0.1], [0.06, 2.21, -0.11], [-0.05, -0.01, 1.99]]}, {"site": "Ta1", "mean": 2.14, "tensor": [[2.91, 0, -1.02], [0, 1.44, 0], [-0.99, 0, 2.07]]}, {"site": "Ta2", "mean": 1.89, "tensor": [[1.41, -0.47, 0.37], [-0.51, 2.29, -0.83], [0.62, -0.95, 1.97]]}, {"site": "Cl1", "mean": -0.98, "tensor": [[-0.2, 0, -0.13], [0, -2.01, 0], [-0.17, 0, -0.72]]}, {"site": "Cl2", "mean": -1.04, "tensor": [[-0.79, 0, -0.72], [0, -0.75, 0], [-0.86, 0, -1.59]]}, {"site": "Cl3", "mean": -1.58, "tensor": [[-2.6, 0, 1.07], [0, -1.17, 0], [1.1, 0, -0.95]]}, {"site": "Cl4", "mean": -0.84, "tensor": [[-0.51, -0.03, 0.28], [-0.03, -0.85, 0.7], [0.28, 0.75, -1.17]]}, {"site": "Cl5", "mean": -1.58, "tensor": [[-1.26, -0.24, -0.31], [-0.23, -1.75, 0.54], [-0.26, 0.45, -1.73]]}, {"site": "Cl6", "mean": -0.85, "tensor": [[-1.43, 0.59, -0.05], [0.74, -0.66, 0.18], [-0.13, 0.21, -0.47]]}]}, "ground_state": {"method": "r²SCAN+rVV10", "program": "dft", "energy_above_hull_meV_per_atom": 0, "magnetic_order": "none"}, "notes_on_the_results": {"notes": ["Where the gap without exact exchange is narrow or closed, as it is here, HSE06's electronic permittivity can be far off."]}, "run_times": {"this_property": ["HSE06 single point (28 atoms, 18 k-points): 48 s on 16 vCPUs (Intel Xeon).", "HSE06 DFPT permittivity and Born charges with their ground state (28 atoms, 18 k-points, further k-points of its own for the field's response): 8.4 min on 32 vCPUs (Intel Xeon).", "Together these used 4.7 vCPU-hours."]}}